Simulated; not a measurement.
{"material": "Ir(001) on SrO-ended SrTiO₃(001) (cubic perovskite structure)", "family": "metal films on oxides and halides", "design": {"metal": "Ir(001)", "substrate": "SrTiO3(001):SrO"}, "interface": "Ir(001) on SrO-ended SrTiO₃(001) (cubic perovskite structure)", "metal_structure": "fcc", "model": "A clean film on a clean face, at 0 K. It is strained to a common cell with at least six of its atoms to a layer, and never to a smaller one or a multiple of that, even where the two lattices match, so it usually meets the face at many different sites. The work of adhesion is the work to part them, or twice the metal's surface energy if that is less. The contact angle follows from it by the Young–Dupré equation.", "method": "r²SCAN+rVV10 with PAW at 450 eV, in the DFT code. The learned potential PET-MAD searched for the face's reconstruction and the film's placing, and DFT relaxed the lowest that it found, with the ceramic's lower half held and the film's outer layers rigid. There is no dipole correction. Each material's crystal and surface energy, and an insulator's band edges, were calculated once beforehand, and aren't among this design's timed runs.", "check_against_measurements": {"summary": "The work of adhesion was compared with published wetting, mostly read at second hand (Harding 1970, Ogino 1973, Li 1992, Gladkikh 2015, and others). Nearly all is of liquid drops, whose works were divided by 0.78, the median ratio of the liquids' measured tensions to the calculated surface energies. On 46 pairs, changes were 0.73 J/m² off, against 0.84 for predicting none, but changes of substrate alone were no better than predicting none, and Fe, Co and Ni on silica came out about 1 J/m² too low. So the least change is supported only for a change of metal. A single contact angle, fitted to all pairs, does better, at 0.60. Pairs that reacted in the laboratory were left out, though some are allowed here, such as Ti on MgO. The angle was not scored, and the height and the barrier are unchecked. Three pairs that were found later, on Y₂O₃ and BaTiO₃, were missed by 0.4 to 0.6 J/m², and leave those figures nearly as they are. Only 16 of the listed crystals were compared, so the rest are unchecked, as are films of Sb, Bi and compounds.", "properties": {"work of adhesion": {"bar": "missed, with an error in a change of 0.73 J/m² where at most 0.45 was allowed, and 73% of signs right where 80% were needed", "least_change_taken_as_resolved": "0.8 J/m²"}}, "failed": {"a work of adhesion's change between two substrates": "an error in a change of 0.68 J/m², against a bar of 0.45 and 0.60 for predicting no change"}}, "warnings": ["There is no Hubbard U, and no spin unless the metal is a magnet, so electrons that pass to the oxide's cations are poorly described."], "caution": "Some of these results are doubtful; see the notes after them.", "work_of_adhesion_J_per_m2": 1.22, "work_to_part_J_per_m2": 1.22, "work_to_part_before_sides_relax_J_per_m2": 1.88, "work_to_part_by_PET_MAD_J_per_m2": 0.68, "given_back_as_sides_relax_J_per_m2": {"film": 0.22, "ceramic": 0.45}, "contact_angle_degrees": 131, "metal_surface_energy_J_per_m2": 3.55, "ceramic_surface_energy_mean_of_both_faces_J_per_m2": 1.43, "first_layer_above_highest_ceramic_atom_angstrom": 2.26, "first_layer_to_nearest_ceramic_atom": {"Ir–Sr": {"least_angstrom": 3.01, "mean_angstrom": 3.25, "film_atoms": 10, "film_atoms_near_the_least": 6, "near_means_within_angstrom": 0.35}, "Ir–O": {"least_angstrom": 2.01, "mean_angstrom": 3.06, "film_atoms": 10, "film_atoms_near_the_least": 2, "near_means_within_angstrom": 0.35}, "Ir–Ti": {"least_angstrom": 4.48, "mean_angstrom": 4.87, "film_atoms": 10, "film_atoms_near_the_least": 4, "near_means_within_angstrom": 0.35}}, "in_the_top_angstrom_of_a_cell_of_the_bare_face": "1 O and 1 Sr", "area_angstrom2": 75.9, "film_principal_strains": [0.0164, 0.0164], "angle_as_laid_between_film_shortest_in_plane_bond_and_face_shortest_repeat_degrees": 8.1, "k_mesh": [3, 3, 1], "electron_barrier_with_HSE06_edges_eV": 1.03, "ceramic_HSE06_gap_on_its_mesh_eV": 3.36, "barrier_range_over_the_middle_atoms_eV": 0.99, "barrier_definition": "The bulk's HSE06 conduction edge, lined up on the electrostatic potential at the slab's middle atoms, less the slab's r²SCAN+rVV10 Fermi level. The range is the span of those atoms' line-ups. That span is between single sites of a thin, relaxed slab, and isn't the mean's error. In 173 test designs the innermost atoms alone moved the mean by at most about 0.25 eV.", "bulk_HSE06_and_r2SCAN_edges_seconds_on_16_CPUs": 19, "structure_relaxed_by_PET_MAD": {"cell_angstrom": [[3.897, 7.794, 0.0], [-7.794, 3.897, 0.0], [0.0, 0.0, 29.262]], "elements": ["Sr", "Sr", "Sr", "Sr", "Sr", "O", "O", "O", "O", "O", "Ti", "Ti", "Ti", "Ti", "Ti", "O", "O", "O", "O", "O", "O", "O", "O", "O", "O", "Sr", "Sr", "Sr", "Sr", "Sr", "O", "O", "O", "O", "O", "Ti", "Ti", "Ti", "Ti", "Ti", "O", "O", "O", "O", "O", "O", "O", "O", "O", "O", "Sr", "Sr", "Sr", "Sr", "Sr", "O", "O", "O", "O", "O", "Ti", "Ti", "Ti", "Ti", "Ti", "O", "O", "O", "O", "O", "O", "O", "O", "O", "O", "Ir", "Ir", "Ir", "Ir", "Ir", "Ir", "Ir", "Ir", "Ir", "Ir", "Ir", "Ir", "Ir", "Ir", "Ir", "Ir", "Ir", "Ir", "Ir", "Ir", "Ir", "Ir", "Ir", "Ir", "Ir", "Ir", "Ir", "Ir", "Ir", "Ir", "Ir", "Ir", "Ir", "Ir", "Ir", "Ir", "Ir", "Ir", "Ir", "Ir"], "positions_angstrom": [[-3.894, 3.894, 15.195], [-3.918, 7.763, 15.196], [-3.895, 11.726, 15.223], [-0.005, 3.889, 15.198], [0.009, 7.774, 15.182], [-1.95, 1.946, 15.208], [-1.884, 5.805, 15.199], [-2.035, 9.852, 15.422], [-5.799, 5.592, 15.812], [1.895, 5.927, 15.202], [-1.962, 1.944, 13.401], [-1.94, 5.829, 13.403], [-1.97, 9.746, 13.327], [-5.849, 5.832, 13.2], [1.939, 5.856, 13.406], [-0.027, 9.75, 13.348], [-3.937, 5.844, 13.403], [-3.889, 9.74, 13.328], [0.048, 1.946, 13.402], [-0.001, 5.84, 13.219], [-1.949, 3.892, 13.244], [-1.958, 7.828, 13.377], [-5.847, 3.92, 13.387], [-5.842, 7.738, 13.465], [1.946, 7.8, 13.232], [-3.837, 3.866, 11.327], [-3.872, 7.819, 11.32], [-0.073, -0.028, 11.326], [-0.046, 3.944, 11.323], [0.013, 7.772, 11.337], [-1.932, 1.953, 11.313], [-1.999, 5.877, 11.314], [-1.955, 9.762, 11.386], [-5.844, 5.856, 11.381], [1.981, 5.79, 11.314], [-1.949, 1.949, 9.406], [-1.949, 5.846, 9.406], [-1.949, 9.743, 9.406], [-5.846, 5.846, 9.406], [1.948, 5.846, 9.406], [-3.897, 1.949, 9.406], [-3.897, 5.846, 9.406], [-3.897, 9.743, 9.406], [0.0, 1.949, 9.406], [0.0, 5.846, 9.406], [-1.949, 3.897, 9.406], [-1.949, 7.794, 9.406], [-5.846, 3.897, 9.406], [1.948, 3.897, 9.406], [1.948, 7.794, 9.406], [-3.884, 3.912, 7.338], [-3.884, 7.809, 7.338], [-7.781, 3.912, 7.338], [0.014, 3.912, 7.338], [0.014, 7.809, 7.338], [-1.96, 1.939, 7.431], [-1.96, 5.836, 7.431], [-1.96, 9.734, 7.431], [-5.857, 5.836, 7.431], [1.937, 5.836, 7.431], [-1.901, 1.997, 5.595], [-1.901, 5.894, 5.595], [-1.901, 9.791, 5.595], [-5.798, 5.894, 5.595], [1.996, 5.894, 5.595], [-0.046, 9.705, 5.501], [-3.943, 5.808, 5.501], [-3.943, 9.705, 5.501], [-0.046, 1.911, 5.501], [-0.046, 5.808, 5.501], [-1.991, 3.857, 5.5], [-1.991, 7.754, 5.5], [-5.888, 3.857, 5.5], [1.906, 3.857, 5.5], [1.906, 7.754, 5.5], [-1.46, 15.87, 18.17], [-1.855, 13.289, 17.802], [-1.948, 9.798, 17.431], [1.271, 15.325, 18.167], [-4.2, 16.211, 18.211], [-4.622, 13.463, 18.128], [-4.967, 10.716, 18.141], [0.905, 12.683, 18.152], [-7.279, 13.838, 18.124], [-3.786, 18.891, 18.225], [0.134, 16.996, 19.933], [-0.344, 14.219, 19.917], [-0.76, 11.543, 19.833], [-1.112, 8.857, 19.93], [-2.627, 17.364, 20.004], [-3.005, 14.585, 19.922], [-3.39, 11.915, 19.871], [-5.379, 17.746, 20.008], [-5.766, 15.011, 19.974], [-6.136, 12.303, 19.979], [-1.464, 15.802, 21.844], [-1.854, 13.074, 21.844], [-2.244, 10.346, 21.844], [1.263, 15.412, 21.844], [-4.192, 16.192, 21.844], [-4.582, 13.464, 21.844], [-4.972, 10.736, 21.844], [0.874, 12.684, 21.844], [-7.31, 13.853, 21.844], [-3.803, 18.92, 21.844], [0.094, 16.971, 23.762], [-0.295, 14.243, 23.762], [-0.685, 11.515, 23.762], [-1.075, 8.787, 23.762], [-2.634, 17.361, 23.762], [-3.023, 14.633, 23.762], [-3.413, 11.905, 23.762], [-5.362, 17.75, 23.762], [-5.751, 15.022, 23.762], [-6.141, 12.294, 23.762]]}, "structure_relaxed_by_DFT": {"cell_angstrom": [[3.897, 7.794, 0.0], [-7.794, 3.897, 0.0], [0.0, 0.0, 29.262]], "elements": ["Sr", "Sr", "Sr", "Sr", "Sr", "O", "O", "O", "O", "O", "Ti", "Ti", "Ti", "Ti", "Ti", "O", "O", "O", "O", "O", "O", "O", "O", "O", "O", "Sr", "Sr", "Sr", "Sr", "Sr", "O", "O", "O", "O", "O", "Ti", "Ti", "Ti", "Ti", "Ti", "O", "O", "O", "O", "O", "O", "O", "O", "O", "O", "Sr", "Sr", "Sr", "Sr", "Sr", "O", "O", "O", "O", "O", "Ti", "Ti", "Ti", "Ti", "Ti", "O", "O", "O", "O", "O", "O", "O", "O", "O", "O", "Ir", "Ir", "Ir", "Ir", "Ir", "Ir", "Ir", "Ir", "Ir", "Ir", "Ir", "Ir", "Ir", "Ir", "Ir", "Ir", "Ir", "Ir", "Ir", "Ir", "Ir", "Ir", "Ir", "Ir", "Ir", "Ir", "Ir", "Ir", "Ir", "Ir", "Ir", "Ir", "Ir", "Ir", "Ir", "Ir", "Ir", "Ir", "Ir", "Ir"], "positions_angstrom": [[-3.919, 3.865, 15.169], [-3.894, 7.803, 15.173], [-3.886, 11.709, 15.164], [-0.018, 3.894, 15.155], [0.006, 7.795, 15.155], [-1.944, 1.942, 15.195], [-1.928, 5.779, 15.183], [-2.053, 9.914, 15.668], [-5.776, 5.607, 15.721], [1.94, 5.928, 15.188], [-1.951, 1.946, 13.381], [-1.946, 5.825, 13.39], [-1.962, 9.748, 13.226], [-5.839, 5.836, 13.213], [1.937, 5.864, 13.389], [-0.04, 9.749, 13.364], [-3.933, 5.841, 13.345], [-3.87, 9.742, 13.327], [0.038, 1.939, 13.36], [-0.0, 5.841, 13.229], [-1.949, 3.89, 13.217], [-1.956, 7.845, 13.403], [-5.848, 3.898, 13.384], [-5.842, 7.737, 13.427], [1.943, 7.797, 13.209], [-3.818, 3.891, 11.309], [-3.895, 7.796, 11.306], [-0.082, -0.002, 11.309], [-0.036, 3.938, 11.315], [0.029, 7.754, 11.317], [-1.95, 1.949, 11.312], [-1.99, 5.894, 11.313], [-1.946, 9.752, 11.378], [-5.846, 5.841, 11.376], [1.985, 5.79, 11.314], [-1.949, 1.949, 9.406], [-1.949, 5.846, 9.406], [-1.949, 9.743, 9.406], [-5.846, 5.846, 9.406], [1.948, 5.846, 9.406], [-3.897, 1.949, 9.406], [-3.897, 5.846, 9.406], [-3.897, 9.743, 9.406], [0.0, 1.949, 9.406], [0.0, 5.846, 9.406], [-1.949, 3.897, 9.406], [-1.949, 7.794, 9.406], [-5.846, 3.897, 9.406], [1.948, 3.897, 9.406], [1.948, 7.794, 9.406], [-3.884, 3.912, 7.338], [-3.884, 7.809, 7.338], [-7.781, 3.912, 7.338], [0.014, 3.912, 7.338], [0.014, 7.809, 7.338], [-1.96, 1.939, 7.431], [-1.96, 5.836, 7.431], [-1.96, 9.734, 7.431], [-5.857, 5.836, 7.431], [1.937, 5.836, 7.431], [-1.901, 1.997, 5.595], [-1.901, 5.894, 5.595], [-1.901, 9.791, 5.595], [-5.798, 5.894, 5.595], [1.996, 5.894, 5.595], [-0.046, 9.705, 5.501], [-3.943, 5.808, 5.501], [-3.943, 9.705, 5.501], [-0.046, 1.911, 5.501], [-0.046, 5.808, 5.501], [-1.991, 3.857, 5.5], [-1.991, 7.754, 5.5], [-5.888, 3.857, 5.5], [1.906, 3.857, 5.5], [1.906, 7.754, 5.5], [-1.418, 15.784, 18.06], [-1.811, 13.179, 17.713], [-2.153, 10.1, 17.684], [1.33, 15.309, 18.061], [-4.13, 16.147, 18.104], [-4.544, 13.422, 18.007], [-4.96, 10.681, 18.0], [0.975, 12.62, 18.02], [-7.237, 13.783, 18.014], [-3.753, 18.85, 18.102], [0.198, 16.954, 19.769], [-0.282, 14.15, 19.778], [-0.675, 11.474, 19.707], [-1.038, 8.787, 19.791], [-2.559, 17.31, 19.853], [-2.947, 14.518, 19.791], [-3.311, 11.833, 19.697], [-5.319, 17.687, 19.857], [-5.707, 14.956, 19.831], [-6.068, 12.241, 19.826], [-1.407, 15.744, 21.703], [-1.797, 13.016, 21.703], [-2.186, 10.288, 21.703], [1.321, 15.354, 21.703], [-4.135, 16.134, 21.703], [-4.525, 13.406, 21.703], [-4.914, 10.678, 21.703], [0.931, 12.627, 21.703], [-7.253, 13.796, 21.703], [-3.745, 18.862, 21.703], [0.152, 16.913, 23.62], [-0.238, 14.185, 23.62], [-0.628, 11.457, 23.62], [-1.017, 8.73, 23.62], [-2.576, 17.303, 23.62], [-2.966, 14.575, 23.62], [-3.356, 11.847, 23.62], [-5.304, 17.693, 23.62], [-5.694, 14.965, 23.62], [-6.084, 12.237, 23.62]]}, "notes_on_the_results": {"warnings": ["This interface has reacted: the film has pulled 1 O out of place, breaking each one's shortest bond to the ceramic. So these works are not those of an intact interface.", "The ceramic's top, from which the height is taken, is at its highest O, and 0.48 Å above the bare face's. Of the atoms in its outer 1 Å, 2 of 5 O have risen by 0.42 to 0.48 Å and 5 of 5 Sr have risen by 0.11 to 0.13 Å. The rest have kept their heights within 0.1 Å."]}, "run_times": ["search of a film's placings with PET-MAD (115 atoms): 82 s on 16 vCPUs (AMD EPYC).", "r²SCAN+rVV10 relaxation of a slab, 5 runs (40 to 115 atoms): 46 to 2,003 s each on 16 vCPUs (Intel Xeon).", "r²SCAN+rVV10 levels of a slab (115 atoms): 115 s on 16 vCPUs (AMD EPYC)."]}